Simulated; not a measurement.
{"formula": "VMoIr2", "space_group": "P4/mmm", "property": "relaxed structure and formation energy", "method": {"name": "r²SCAN", "program": "dft", "known_error": "On alloys and other crystals with few anions or none in our tests, it missed measured formation enthalpies by 0.05 eV per atom and volumes by 1.5% on average. Its competing phases and elements may have used any of our builds. Put on one zero, their energies agreed within 0.13 meV per atom in nine of ten, but about one magnetic run in fifty ended in another state."}, "notes": ["A learned potential took the relaxation's first steps, and DFT finished it. No distortion of lower symmetry was looked for, except any that an order of spins or orbitals brings, so the crystal may be unstable against one.", "The values with spin–orbit coupling rest on a further run, with no atom moved. All the others leave it out.", "The hull is built from a list of measured and predicted phases of these elements, in the same method. Most of those were relaxed by a learned potential and then loosely by DFT, which in a few left the potential's cell as it was.", "In our tests the cohesive energies of 22 transition metals missed by 0.4 eV per atom on average, and a compound carries its elements' errors in proportion.", "The states at the Fermi level are averaged over about 0.1 eV.", "The formation energy is relative to bcc V, bcc Mo and fcc Ir.", "Our list of phases has no other structure of this formula, so none was compared."], "values": {"formation_energy_eV_per_atom": -0.42, "energy_above_hull_meV_per_atom": 53, "cohesive_energy_eV_per_atom": 6.56, "band_gap_eV": 0.0, "states_at_fermi_level_per_eV_per_atom": 0.82, "unenhanced_sommerfeld_coefficient_mJ_per_K2_per_mol_of_atoms": 1.93, "density_g_per_cm3": 15.52, "volume_Å3_per_atom": 14.21, "magnetic_order": "none", "formation_energy_with_spin_orbit_eV_per_atom": -0.421, "band_gap_with_spin_orbit_eV": 0.0, "states_at_fermi_level_with_spin_orbit_per_eV_per_atom": 0.82, "dimensions_of_bonding": 3, "is_polar": false, "nearest_neighbours_Å": {"Mo–Ir": 2.71, "V–Ir": 2.71}, "neighbours": {"V": "8 Ir at 2.71 Å and 4 Mo at 2.73 Å [cuboctahedron]", "Mo": "8 Ir at 2.71 Å and 4 V at 2.73 Å [cuboctahedron]", "Ir": "4 V at 2.71 Å, 4 Mo at 2.71 Å and 4 Ir at 2.73 Å [cuboctahedron]"}, "shortest_distances_of_other_pairs_Å": {"V–V": 3.81, "Mo–Mo": 3.81}, "lowest_mixture_of_other_formulas": [{"formula": "MoIr", "space_group": "Pmma", "share_of_atoms": 0.5, "formation_energy_eV_per_atom": -0.34, "structure_is_from": "the Materials Project"}, {"formula": "VIr", "space_group": "Cmmm", "share_of_atoms": 0.5, "formation_energy_eV_per_atom": -0.605, "structure_is_from": "the Materials Project"}], "energy_above_that_mixture_meV_per_atom": 53}, "structure": {"cell": {"a": 3.865, "c": 3.806}, "sites": [["V", "1a", 0, 0, 0], ["Mo", "1c", 0.5, 0.5, 0], ["Ir", "2e", 0, 0.5, 0.5]], "relaxed_in": "r²SCAN", "before_relaxation": {"source": "a calculated one from the Alexandria database", "space_group": "P4/mmm", "cell": {"a": 3.888, "c": 3.839}, "sites": [["V", "1a", 0, 0, 0], ["Mo", "1c", 0.5, 0.5, 0], ["Ir", "2e", 0, 0.5, 0.5]]}}, "notes_on_the_results": {"notes": ["No lower state came from starting with parallel or opposed spins."]}, "run_times": {"relaxation_and_ground_state": ["The learned potential PET-OMat, first guess at the structure, which DFT may not use (4 atoms): 11 s on 4 vCPUs (AMD EPYC).", "r²SCAN single point, 15 runs: from 6 s (4 atoms, 150 k-points, spin-polarised) to 20 s (8 atoms, 384 k-points, spin-polarised, light settings) on 4 vCPUs (AMD EPYC), summing to 2.6 min.", "r²SCAN relaxation (4 atoms, 640 k-points, 5 steps): 11 s on 4 vCPUs (AMD EPYC).", "r²SCAN relaxation (4 atoms, 3,456 k-points, 4 steps): 8 s on 16 vCPUs (AMD EPYC).", "r²SCAN single point with band energies (4 atoms, 700 k-points, bands at 333 k-points): 9 s on 4 vCPUs (AMD EPYC).", "r²SCAN single point with density of states (4 atoms, 2,662 k-points): 15 s on 4 vCPUs (AMD EPYC).", "r²SCAN+SOC single point with density of states (4 atoms, 2,662 k-points): 19 s on 16 vCPUs (AMD EPYC).", "Together these used 21 vCPU-minutes."]}}